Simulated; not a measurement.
{"formula": "Ni0.75Pt0.25Si", "space_group": "Pnma", "property": "random alloy", "of": {"alloy": "Ni1-xPtxSi", "x": 0.25}, "method": {"name": "r²SCAN on a special quasirandom cell of 64 atoms, at 0 K and without the entropy of mixing", "program": "The DFT code, and icet 4.0 for the arrangement", "known_error": "We have no test on such alloys, and in our tests on six alloys of two metals, the mixing energy missed the measured or fitted one by 17 meV per atom on average, and by 48 in Cu–Au."}, "notes": ["Neither end member was found to have moments, and the cell was calculated without spin.", "The distances are means over each shared site's 10 nearest atoms.", "The formation energy is relative to ferromagnetic fcc Ni, fcc Pt and diamond Si."], "values": {"mixing_energy_meV_per_atom": 9.4, "interaction_parameter_eV_per_shared_site": 0.1, "formation_energy_eV_per_atom": -0.52, "density_g_per_cm3": 7.87, "volume_Å3_per_atom": 12.75, "volume_above_vegards_law_percent": 0.8, "mean_nearest_neighbour_distances_Å": {"Ni–Ni": 2.72, "Ni–Pt": 2.75, "Ni–Si": 2.37, "Pt–Pt": 2.81, "Pt–Si": 2.47}}, "structure": {"cell": {"a": 5.255, "b": 3.394, "c": 5.717}, "sites": [[{"Ni": 0.75, "Pt": 0.25}, "4c", 0.0044, 0.25, 0.1909], ["Si", "4c", 0.1787, 0.25, 0.5806]], "relaxed_in": "r²SCAN", "starting_structure": "one between the relaxed NiSi and PtSi, both begun in the structure of NiSi, which is a measured one from the Crystallography Open Database"}, "ground_state": {"method": "r²SCAN", "program": "dft", "energy_above_hull_meV_per_atom": 13}, "notes_on_the_results": {"notes": ["Among measured and predicted phases the hull is of NiSi (Pnma) and NiPtSi2 (P2_1/m), and lies 4 meV per atom below the end members in this structure, from which the mixing energy is taken.", "The mixing energy takes the end members on the cell's own k-points, and would be 9.2 meV per atom with them on their usual meshes. In our tests on small cells of metals, the k-points left errors of up to 4 meV per atom in the mixing energy.", "The structure is the supercell's average, in NiSi's symmetry, and the atoms lie up to 0.19 Å from its sites. A learned potential took the relaxation's first steps, and DFT finished it.", "Another structure of this formula, one built by analogy with a form of Ni₃PtGe₄, in space group Pm, lies 5 meV per atom below the crystal, which counts as a tie, and has nearly the same volume."]}, "run_times": {"this_property": ["r²SCAN single point, 12 runs (8 atoms): from 5 s (350 k-points, light settings) to 54 s (960 k-points) on 4 vCPUs, summing to 5.7 min.", "r²SCAN single point (64 atoms, 120 k-points): 8.2 min on 16 vCPUs (AMD EPYC).", "r²SCAN relaxation, 3 runs: from 28 s (8 atoms, 320 k-points, 8 steps) to 30 min (64 atoms, 4×4×4 k-mesh, 5 steps) on 16 vCPUs, summing to 31 min.", "r²SCAN single point with band energies, 2 runs (8 atoms): 8 s (480 k-points, bands at 390 k-points) and 15 s (400 k-points, bands at 307 k-points) on 16 vCPUs.", "The learned potential PET-MAD, first guess at the structure, which DFT may not use (8 atoms): 12 s on 4 vCPUs (AMD EPYC).", "The learned potential PET-MAD, relaxations of the shaken end members, with the choice of their supercell (64 atoms): 36 s on 4 vCPUs (AMD EPYC).", "icet and the learned potential PET-MAD, search for a special quasirandom structure, and its relaxation to start DFT from (64 atoms): 54 s on 4 vCPUs (AMD EPYC).", "Together these used 11 vCPU-hours.", "Its runs, timed or not, include those on its pure end members."]}}